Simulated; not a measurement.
{"step": "MoOCl4* → MoOCl3* + Cl*", "face": "tetragonal MoSi₂(110)", "about": "Part of a network of reactions for the thermal atomic layer deposition of MoSi2 on itself. The slab was cut from the crystal at rev-vdW-DF2's lattice (a = 3.215, c = 7.867 Å), and is 6.8 Å thick, with its lowest 50% of atoms held and Mo and Si outermost. In rev-vdW-DF2 its surface energy is 8% above that of the lowest face that was tried, (112), at chemical potentials midway between those of the film's equilibria with its two neighbouring solids. In rev-vdW-DF2's tests of this slab with Cl, CO and an adatom, a finer k-mesh than the energies' moved an energy of adsorption by up to 0.005 eV (0.2%), a wider cell (where the site was the same) by 0.007 eV (0.3%), and more held layers by 0.04 eV (2.1%), where the percentages are of those energies' mean size. The film is taken to be this form of the crystal, though it may grow in another, or be amorphous.", "method": "Plane-wave PAW DFT in our DFT code. rev-vdW-DF2 made the structures and vibrations, from starts that learned potentials proposed, and r²SCAN+rVV10, optB88-vdW and RPBE are single points on those structures. optB88-vdW is close kin to rev-vdW-DF2, so their agreement shows little, and RPBE has no dispersion, so it binds large fragments too weakly. A star marks what is adsorbed. Each fragment is alone in its cell on a clean face, where a film that grows is crowded and rough. Energies are electronic, with no zero-point energy unless they say so. The slab is Mo28Si56, with its lowest 42 atoms held, in a cell of 1.25 nm² by 25 Å, with a dipole correction. Its k-mesh is 2×2 shifted for structures and 3×3 for energies, which are extrapolated from a Gaussian smearing of 0.2 eV. Each energy had a search for lower electronic states. rev-vdW-DF2's also tested for a magnet, and the other methods have spin only where it found one. Wavenumbers are with the slab held still, so by the reduced mass the stretch of a bond to one of its atoms is too low, by up to about half where that atom is much the lighter. Reactants and products are each at their lowest found, and apart, from runs that aren't among those timed here. For a metal complex that any cycle doses, a whole silane, H2, O2, O3 and N2O, that is only among the forms in which it lands from the gas. Free molecules and solids were relaxed in rev-vdW-DF2 too, in cells and meshes of their own, and each method has one cutoff for them and the slab. Atoms count as bonded within 1.22 times the sum of their covalent radii plus 0.1 Å, and hollows of different stacking aren't told apart.", "search": "The learned potential PET-MAD began 18 scans and 40 guesses with the bonds half made, and refined the lowest, which it also tried at 24 other places. Another learned potential climbed from 32 copies of the lowest tops. DFT tried 4 of the lowest paths, and a lower one may exist. Moves between sites and conformers are taken to be faster than the step. One calculator jumped between all these structures, which is the likely cause of any warning on its trajectory's energy.", "known_errors": ["Against 15 barriers of small molecules on Ru, Rh, Ir and NiAl, derived from measurements (three are those of functionals that match molecular beams, one of them RPBE), the mean absolute error was 0.41 eV (46% of the mean size) in rev-vdW-DF2, 0.50 (55%) in r²SCAN+rVV10, 0.35 (39%) in optB88-vdW and 0.16 (18%) in RPBE. On average rev-vdW-DF2 put the 7 from the gas 0.56 eV (77%) too low, the 5 splittings on the surface 0.29 eV (31%) too low and the 3 recombinations 0.28 eV (22%) too high. In rev-vdW-DF2, 29 differences between them of over 0.2 eV (0.87 on average) were 58% off, and 86% had the right sign. So rev-vdW-DF2 missed our pass mark (0.2 eV and 25%, with differences under 50% off and 85% right in sign). RPBE met it. Trends between faces are barely tested. No measured case had a halogen, a precursor or a large ligand, or was on Mo or a silicide.", "In all 26 whole reactions that were checked against tabulated enthalpies (of metal halides, carbonyls and RuO₄), all four methods put the way from the gaseous precursor to the film too far uphill, by a mean 1.6 to 1.9 eV a molecule (47% to 57% of the mean size). Their spread doesn't show this error, and how it's shared among the steps is unknown.", "A random 162 steps were searched again on PET-MAD alone, about three times as hard and from another seed. In rev-vdW-DF2 its top was over 0.1 eV lower (about 14% of a typical barrier) in 24, and that much higher in 11. Only 10 of the lower ones were converged saddles that lead to the products, and those were at most 0.5 eV lower.", "As a test of the program alone, VASP made r²SCAN+rVV10 single points on the same structures for 1099 steps of smaller fragments without spin. Its barriers differed from our DFT code's by a mean 0.004 eV (0.6% of their mean size), and by at most 0.03."], "outcome": "The top is a saddle that was converged on DFT's forces, with a negative curvature along its mode. DFT relaxations from its two sides gave the structures before and after it. Those could stop at 0.05 eV/Å, so either may be a shelf and no true minimum.", "top_above_the_reactants_eV": {"rev-vdW-DF2": 0.13, "r²SCAN+rVV10": 0.1, "optB88-vdW": 0.11, "RPBE": 0.29, "range": "0.19 eV, 121% of their mean size (0.03 eV without RPBE)"}, "top_above_the_free_molecule_eV": {"rev-vdW-DF2": -4.82, "r²SCAN+rVV10": -5.06, "optB88-vdW": -4.83, "RPBE": -2.75, "range": "2.31 eV, 53% of their mean size (0.24 eV without RPBE)", "signs": "agree"}, "reaction_energy_eV": {"rev-vdW-DF2": -0.75, "r²SCAN+rVV10": -0.78, "optB88-vdW": -0.76, "RPBE": -0.71, "range": "0.07 eV, 9% of their mean size (0.03 eV without RPBE)", "signs": "agree"}, "rates": {"about": "By transition-state theory, at kT/h over the highest in free energy of the top and the two sides, with no tunnelling, diffusion or count of equivalent paths. Where two fragments meet, a constant is per site, and is to be multiplied by both coverages. The adsorbate's atoms vibrate harmonically on a rigid slab, with imaginary modes and those under 50 cm⁻¹ raised to that, which understates the entropy of what is loosely bound.", "°C": [200, 300, 400], "forward": {"rev-vdW-DF2_zero_point_change_to_the_top_eV": 0.0, "rev-vdW-DF2_prefactor_over_the_top_at_300_°C_per_s": "2.3e+12", "log10_rate_constant_per_s": {"rev-vdW-DF2": [11.0, 11.2, 11.4], "r²SCAN+rVV10": [11.3, 11.5, 11.6], "optB88-vdW": [11.2, 11.4, 11.6], "RPBE": [9.3, 9.9, 10.2], "range": [2.0, 1.6, 1.4], "range_without_RPBE": [0.3, 0.3, 0.2]}}, "backward": {"rev-vdW-DF2_zero_point_change_to_the_top_eV": 0.0, "rev-vdW-DF2_prefactor_over_the_top_at_300_°C_per_s": "1.5e+12", "log10_rate_constant_per_s": {"rev-vdW-DF2": [2.7, 4.4, 5.5], "r²SCAN+rVV10": [2.7, 4.3, 5.5], "optB88-vdW": [2.9, 4.5, 5.7], "RPBE": [1.6, 3.4, 4.7], "range": [1.3, 1.1, 1.0], "range_without_RPBE": [0.2, 0.2, 0.2]}}, "from_the_gas": {"about": "Of an ideal gas that is trapped at every collision, and then either leaves or takes this step, on 15 sites a nm².", "collisions_per_site_and_s_at_10_Pa": [5100.0, 4600.0, 4300.0], "log10_chance_per_collision": {"rev-vdW-DF2": [0.0, 0.0, 0.0], "r²SCAN+rVV10": [0.0, 0.0, 0.0], "optB88-vdW": [0.0, 0.0, 0.0], "RPBE": [0.0, 0.0, 0.0], "range": [0.0, 0.0, 0.0], "range_without_RPBE": [0.0, 0.0, 0.0]}}}, "in_rev-vdW-DF2": {"apart": {"MoOCl4*": "Mo to 2 Mo and 2 Si; Cl to 1 Mo; Cl to 1 Mo and 1 Si (×2); O to 1 Mo", "MoOCl3*": "Mo to 2 Mo and 2 Si; Cl to 1 Mo (×3); O to 1 Mo", "Cl*": "Cl to 1 Mo"}, "along_the_path": {"before": {"eV_against_the_top_on_the_structures_mesh": -0.06, "parting_Mo1–Cl5_Å": 2.73, "bonded": "Mo to 2 Mo and 2 Si; Cl to 1 Mo (×2); Cl to 1 Mo and 1 Si; O to 1 Mo and 1 Si"}, "top": {"eV_against_the_top_on_the_structures_mesh": 0.0, "parting_Mo1–Cl5_Å": 3.33, "bonded": "Mo to 2 Mo and 2 Si; Cl to 1 Mo (×3); O to 1 Mo and 1 Si"}, "after": {"eV_against_the_top_on_the_structures_mesh": -0.21, "parting_Mo1–Cl5_Å": 4.45, "bonded": "Mo to 2 Mo and 2 Si; Cl to 1 Mo (×3); O to 1 Mo and 1 Si"}}, "at_the_top": {"bonds_to_the_slab_Å": {"Mo1–Si(s)": [2.43, 2.56], "Mo1–Mo(s)": [2.76, 3.17], "Cl2–Mo(s)": [2.61], "Cl3–Mo(s)": [2.51], "Cl5–Mo(s)": [2.51], "O6–Si(s)": [1.73], "O6–Mo(s)": [2.09]}, "own_bonds_Å": {"Mo1–Cl2": 2.59, "Mo1–Cl3": 2.46, "Mo1–Cl4": 2.31, "Mo1–O6": 2.15}, "bader_charge_e": -2.22, "bader_charges_e": {"Mo1": 1.15, "Cl2": -0.5, "Cl3": -0.53, "Cl4": -0.48, "Cl5": -0.53, "O6": -1.32}, "work_function_eV": {"clean": 4.45, "with_it": 5.58}, "d_band_centre_of_the_bonded_atoms_when_clean_eV": -0.11, "largest_move_of_a_slab_atom_Å": 0.37, "wavenumbers_cm-1": "66i 62 77 83 103 115 139 151 170 196 201 212 229 276 353 377 465 541", "structure_Å": "Mo1 0.00 0.00 1.85; Cl2 0.26 -2.54 2.28; Cl3 -2.36 -0.30 2.50; Cl4 0.78 0.37 4.00; Cl5 -1.22 3.07 2.28; O6 2.05 -0.45 1.38; Si(s) -0.81 1.55 -0.02; Si(s) -0.13 -1.22 -0.24; Mo(s) -2.52 -0.51 0.00; Mo(s) 1.70 1.04 -0.05; Mo(s) 0.84 -3.52 -0.06; Mo(s) -1.69 3.94 -0.03; Si(s) 2.60 -1.57 0.18"}}, "doubts": ["Some of these results are doubtful; see the notes after them."], "notes_on_the_results": {"doubts": ["On PET-MAD the molecule broke as it landed in 44 of 112 tries, so it probably also has a faster way to split than this one."]}, "run_times": ["a search for a fragment's poses with the learned potential PET-MAD (90 atoms): 1,069 s on 16 vCPUs (Intel Xeon).", "a search for a step's saddles with the learned potential PET-MAD (90 atoms): 521 s on 16 vCPUs (AMD EPYC).", "rev-vdW-DF2 search for a saddle and its ends in our DFT code, with the learned potential PET-MAD choosing the steps, 2 runs (90 atoms): 321 to 1,129 s each on 16 vCPUs (AMD EPYC, Intel Xeon).", "rev-vdW-DF2 relaxation of a slab in our DFT code (84 atoms): 23 s on 16 vCPUs (AMD EPYC).", "rev-vdW-DF2 single point on a slab in our DFT code, with a search for lower electronic states, 3 runs (84 to 90 atoms): 23 to 415 s each on 16 vCPUs (AMD EPYC, Intel Xeon).", "r²SCAN+rVV10 single point on a slab in our DFT code, with a search for lower electronic states, 2 runs (84 to 90 atoms): 89 to 189 s each on 16 vCPUs (AMD EPYC, Intel Xeon).", "optB88-vdW single point on a slab in our DFT code, with a search for lower electronic states, 2 runs (84 to 90 atoms): 34 to 49 s each on 16 vCPUs (AMD EPYC).", "RPBE single point on a slab in our DFT code, with a search for lower electronic states, 2 runs (84 to 90 atoms): 37 to 75 s each on 16 vCPUs (AMD EPYC, Intel Xeon).", "searches for saddles and their ends with a learned potential, and not DFT (90 atoms): 22 s on one shared H100.", "rev-vdW-DF2 force constants of an adsorbate by finite differences in our DFT code (90 atoms): 502 s on 16 vCPUs (AMD EPYC)."]}